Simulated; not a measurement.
{"formula": "Ba2Ca6Ir", "space_group": "Fm-3m", "property": "relaxed structure and formation energy", "method": {"name": "r²SCAN", "program": "our DFT code", "known_error": "On alloys and other crystals with few anions or none in our tests, it missed measured formation enthalpies by 0.05 eV per atom and volumes by 1.5% on average. Its competing phases and elements may have used any of our builds. Put on one zero, their energies agreed within 0.13 meV per atom in nine of ten, but about one magnetic run in fifty ended in another state."}, "notes": ["A learned potential took the relaxation's first steps, and DFT finished it. No distortion of lower symmetry was looked for, except any that an order of spins or orbitals brings, so the crystal may be unstable against one.", "The values with spin–orbit coupling rest on a further run, with no atom moved and the spins started along c. All the others leave it out. In our tests on six compounds, our DFT code and VASP differed by 0.01 eV per atom on average in the coupling's effect on the formation energy.", "The hull is built from a list of measured and predicted phases of these elements, in the same method. Most of those were relaxed by a learned potential and then loosely by DFT, which in a few left the potential's cell as it was.", "In our tests the cohesive energies of 22 transition metals missed by 0.4 eV per atom on average, and a compound carries its elements' errors in proportion.", "The states at the Fermi level are averaged over about 0.1 eV.", "The formation energy is relative to bcc Ba, fcc Ca and fcc Ir.", "Our list of phases has no other structure of this formula, so none was compared."], "caution": "Some of these results are doubtful; see the notes after them.", "structure": {"cell": {"a": 11.605}, "sites": [["Ba", "8c", 0.25, 0.25, 0.25], ["Ca", "24e", 0.2397, 0, 0], ["Ir", "4a", 0, 0, 0]], "relaxed_in": "r²SCAN", "before_relaxation": {"source": "a calculated one from the Alexandria database", "space_group": "Fm-3m", "cell": {"a": 11.553}, "sites": [["Ba", "8c", 0.25, 0.25, 0.25], ["Ca", "24e", 0.2415, 0, 0], ["Ir", "4a", 0, 0, 0]]}}, "values": {"formation_energy_eV_per_atom": -0.138, "energy_above_hull_meV_per_atom": 19, "cohesive_energy_eV_per_atom": 2.77, "band_gap_eV": 0.0, "states_at_fermi_level_per_eV_per_atom": 0.77, "unenhanced_sommerfeld_coefficient_mJ_per_K2_per_mol_of_atoms": 1.81, "density_g_per_cm3": 3.01, "volume_Å3_per_atom": 43.42, "magnetic_order": "ferromagnetic", "kind_of_order_is_decided_in_this_method": true, "net_moment_μB_per_formula_unit": 1.19, "formation_energy_with_spin_orbit_eV_per_atom": -0.127, "band_gap_with_spin_orbit_eV": 0.0, "dimensions_of_bonding": 3, "is_polar": false, "nearest_neighbours_Å": {"Ca–Ir": 2.78, "Ba–Ca": 4.1}, "neighbours": {"Ba": "12 Ca at 4.10 Å [cuboctahedron]", "Ca": "1 Ir at 2.78 Å, 4 Ca at 3.93 Å and 4 Ba at 4.10 Å", "Ir": "6 Ca at 2.78 Å [octahedron]"}, "lowest_mixture_of_other_formulas": [{"formula": "Ca5Ir", "space_group": "Pnma", "share_of_atoms": 0.667, "formation_energy_eV_per_atom": -0.237, "structure_is_from": "the Materials Project"}, {"formula": "Ba", "share_of_atoms": 0.222}, {"formula": "Ca", "share_of_atoms": 0.111}], "energy_above_that_mixture_meV_per_atom": 19}, "notes_on_the_results": {"notes": ["The relaxed crystal is itself among the listed phases, one from Alexandria.", "DFT often gives a metal weak moments that the real one lacks, so this one's may not be real.", "Its states at the Fermi level have no value with spin–orbit coupling, since the ground state and the further runs with it and without it don't all have the same net moment, which may or may not be the coupling's doing."]}, "run_times": {"relaxation_and_ground_state": ["The learned potential PET-MAD, first guess at the structure, which DFT may not use (9 atoms): 10 s on 4 vCPUs (AMD EPYC).", "Our DFT code, r²SCAN single point, 6 runs (9 atoms): from 6 s (5×5×5 k-mesh, light settings) to 45 s (5×5×5 k-mesh, spin-polarised, light settings) on 4 vCPUs (AMD EPYC), summing to 2.2 min.", "Our DFT code, r²SCAN single point (18 atoms, 54 k-points, spin-polarised, light settings): 64 s on 16 vCPUs (AMD EPYC).", "Our DFT code, r²SCAN relaxation, 3 runs (9 atoms): from 7 s (6×6×6 k-mesh, 3 steps) to 25 s (5×5×5 k-mesh, spin-polarised, 5 steps) on 16 vCPUs (AMD EPYC), summing to 49 s.", "Our DFT code, r²SCAN single point with band energies (9 atoms, 6×6×6 k-mesh, bands at 29 k-points, spin-polarised): 13 s on 16 vCPUs (AMD EPYC).", "Our DFT code, r²SCAN single point with density of states (9 atoms, 4×4×4 k-mesh, 8×8×8 k-mesh for the density of states, spin-polarised): 15 s on 16 vCPUs (AMD EPYC).", "Our DFT code, r²SCAN+SOC single point with density of states (9 atoms, 4×4×4 k-mesh, 8×8×8 k-mesh for the density of states): 71 s on 16 vCPUs (AMD EPYC).", "Together these used 66 vCPU-minutes."]}}